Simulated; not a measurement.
{"formula": "Ba2SrFeO6", "space_group": "Fm-3m", "property": "magnetic ground state among collinear orders", "method": {"name": "r²SCAN+U (U = 2.5 eV on Fe)", "program": "dft", "known_error": "On oxides and halides with a U in our tests, it told rightly whether a magnet has a net moment or is an antiferromagnet in 158 of 184, missed measured ordered moments by 0.3 μB on average, and gave an order to 10 of 11 that really have none. Its competing phases and elements may have used any of our builds. Put on one zero, their energies agreed within 0.13 meV per atom in nine of ten, but about one magnetic run in fifty ended in another state."}, "notes": ["The moments are spins alone, and a site's is that within a sphere whose radius is about 0.4 of its atom's shortest bond."], "caution": "Some of these results are doubtful; see the notes after them.", "values": {"magnetic_order": "ferromagnetic", "kind_of_order_is_decided_in_this_method": true, "net_moment_μB_per_formula_unit": 4.0, "magnetisation_T": 0.31, "site_moments_μB": {"Fe": 2.59, "O": 0.17}, "spin_polarisation_at_fermi_level_percent": -100, "whole_band_gap_of_the_insulating_spin_eV": 2.07, "list_of_orders": [{"order": "parallel spins", "energy_meV_per_magnetic_atom": 0}, {"order": "spins opposed in 1/4 of the Fe–Fe pairs at 5.96 Å", "energy_meV_per_magnetic_atom": 19.6}, {"order": "spins opposed in half of the Fe–Fe pairs at 5.96 Å", "energy_meV_per_magnetic_atom": 35}, {"order": "spins opposed in 2/3 of the Fe–Fe pairs at 5.96 Å", "energy_meV_per_magnetic_atom": 79}]}, "structure": {"cell": {"a": 8.423}, "sites": [["Ba", "8c", 0.25, 0.25, 0.25], ["Sr", "4a", 0, 0, 0], ["Fe", "4b", 0.5, 0.5, 0.5], ["O", "24e", 0.281, 0, 0]], "relaxed_in": "r²SCAN+U (U = 2.5 eV on Fe)", "starting_structure": "a calculated one from the Open Quantum Materials Database"}, "ground_state": {"method": "r²SCAN+U", "program": "dft", "energy_above_hull_meV_per_atom": 109}, "notes_on_the_results": {"notes": ["By their coarse meshes of k-points, the list's energies can be several meV off.", "The polarisation is averaged over about 0.1 eV, and is negative since it favours the minority spin.", "The crystal's relaxation began in space group I4/m with 10 atoms in the primitive cell, and ended within 0.03 Å of the higher symmetry of space group Fm-3m.", "This is the lowest state found from 12 collinear starts. The list's distances and energies, per Fe, are from rougher runs with fewer k-points, on the structure relaxed from parallel spins. With the two compared states relaxed and with the full k-points, the best other state of short period (spins opposed in half of the pairs at 5.96 Å) lies 33 meV per Fe higher. An order that turns over less often, as with two layers up and two down, or unevenly, as with one spin in four, lies closer to parallel spins, at +17.6 meV per Fe with the full k-points, but isn't counted as the best other state. The list leaves out the state without moments, which lies at +2910.", "The Fe ions lie on a symmetry axis and, by a rough count from the net moment, may have their d level partly filled. Uniform strains that split it led to no clearly lower state, but no run started from a Jahn–Teller distortion that alternates from ion to ion. So r²SCAN+U could have missed a gap that needs such a distortion, or an order of the orbitals or charges.", "The electrons with a U may settle in several states, and this is the lowest that a search found in this cell.", "It is a half-metal, with its gap in the majority spin.", "The crystal comes out as a metal with its U, which suits insulators: a U favours moments, and an order of charges or orbitals that would open a gap can be missed."]}}